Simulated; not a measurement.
{"formula": "La2Rh3IrSb4", "space_group": "P-4m2", "property": "magnetic moments under pressure", "method": {"name": "r²SCAN, from cells of slightly less and more volume with the shape and atoms relaxed, at 0 K", "program": "dft", "known_error": "In our tests of r²SCAN on three strongly magnetic metals, the net moment's fall with pressure was within 12% of the measured one in two of them, but three times too small in YFe₂, and in 29 crystals whose d ln m/d ln V was 1 or more, another meta-GGA found no magnetic order in half, and typically differed by a factor of two in the rest."}, "notes": ["The values leave out spin–orbit coupling.", "The remaining notes are on the crystal's structure and ground state.", "The magnetic orders were compared without spin–orbit coupling, which is strong on Rh, and can change which is lowest."], "caution": "The crystal's structure or ground state is in some doubt; see the notes after the results.", "structure": {"cell": {"a": 4.558, "c": 10.483}, "sites": [["La", "2g", 0, 0.5, 0.2461], ["Rh", "1a", 0, 0, 0], ["Rh", "2g", 0, 0.5, 0.6212], ["Ir", "1b", 0.5, 0.5, 0], ["Sb", "1c", 0.5, 0.5, 0.5], ["Sb", "1d", 0, 0, 0.5], ["Sb", "2g", 0, 0.5, 0.8679]], "relaxed_in": "r²SCAN", "starting_structure": "a calculated one from the Alexandria database"}, "values": {"log_moment_slope_with_log_volume": 3.42, "hydrostatic_bulk_modulus_GPa": 125}, "ground_state": {"method": "r²SCAN", "program": "dft", "energy_above_hull_meV_per_atom": 16, "magnetic_order": "ferromagnetic", "kind_of_order_is_decided_in_this_method": false}, "notes_on_the_results": {"notes": ["With 2% less and more volume (steps of 0.02 in ln V), and the shape and atoms relaxed, in the same magnetic order, the pressure changes by +2.61 and −2.38 GPa, which is a bulk modulus of 125 GPa. Each 1% of volume changes a by 0.40% and c by 0.21%.", "The integral of the spin density's size, which is 0.09 μB per atom, changes by −7.36% when squeezed and by +6.33% when stretched, so d ln m/d ln V is 3.42. The net moment changes by −0.064 and +0.055 μB per formula unit.", "The remaining notes are on the crystal's structure and ground state.", "The magnetic order is undecided, since the lowest states are too close to rank with confidence. DFT often gives a metal weak moments that the real one lacks, so this one's may not be real."]}, "run_times": {"this_property": ["r²SCAN relaxation in a fixed cell, 7 runs (10 atoms, 384 k-points, spin-polarised): from 25 s (3 steps) to 91 s (4 steps) on 16 vCPUs, summing to 6.5 min."]}}